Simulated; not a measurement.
{"subject": "diamond with Si on 0.781% of the C sites (1.4×10²¹ cm⁻³)", "series": ["Dopants on 0.781% of the C sites of diamond (1.4×10²¹ cm⁻³)", "Si in diamond"], "host": {"name": "diamond", "space_group": "Fd-3m", "conventional_vectors_ang": {"a": [3.56, 0.0, 0.0], "b": [0.0, 3.56, 0.0], "c": [0.0, 0.0, 3.56]}, "about": "Its lattice was relaxed beforehand in our DFT code, with r²SCAN.", "conduction_edge_at": "0.73 of the way from Γ to X", "valence_edge_at": "Γ"}, "cell": {"about": "One neutral dopant in a periodic cell with the undoped lattice, so the dopants form an ordered array, all of them substitutional, with no pairs, clusters or compensating defects. It doesn't show whether so much can be dissolved, or how much of it would be active in a real sample. In particular, one neutral dopant can't form a negative DX centre by taking another's electron.", "formula": "C127Si", "nearest_dopants_apart_ang": 10.1, "vectors_ang": [[0.0, 7.119, 7.119], [7.119, 0.0, 7.119], [7.119, 7.119, 0.0]]}, "structure": {"method": "r²SCAN in VASP 6.6.1 (our patched build), on a k-mesh of 3×3×3, through Γ, with our own optimiser. PBEsol first relaxed 6 starts with no symmetry in a cell of 64 atoms: the dopant on its site, with its neighbours moved out or in, with a bond broken in either of two ways, and shaken. r²SCAN then relaxed the lowest few there, each with the symmetry that it nearly had, and the best once more with no symmetry and a bond stretched. The lowest, and up to three others that might be lower at this concentration, were then relaxed in this cell. A form with less symmetry is taken only if it's lower by about 0.03 eV. In r²SCAN, a dopant whose valence differs from the replaced atom's began with a moment, and unless one is given lost it, or was lower without it. A hybrid's own relaxation, which wasn't run, might trap a carrier that this leaves free.", "site": "C site, beside 4 C", "point_group": "-43m", "keeps_the_site's_symmetry": true, "dopant's_move_ang": 0.0, "bonds_ang": ["C 1.717", "C 1.717", "C 1.717", "C 1.717"], "the_replaced_atom's_bonds_ang": ["C 1.541", "C 1.541", "C 1.541", "C 1.541"], "atoms_near_the_dopant_ang": ["Si 0.000 0.000 0.000", "C -0.992 0.992 0.992", "C 0.992 -0.992 0.992", "C 0.992 0.992 -0.992", "C -0.992 -0.992 -0.992", "C 1.810 1.810 -0.012", "C -1.810 -1.810 -0.012", "C 1.810 -0.012 1.810", "C 0.012 -1.810 1.810", "C -1.810 -0.012 -1.810", "C 0.012 1.810 -1.810", "C -0.012 1.810 1.810", "C -1.810 0.012 1.810", "C -1.810 1.810 0.012", "C -0.012 -1.810 -1.810", "C 1.810 0.012 -1.810", "C 1.810 -1.810 0.012", "C -0.890 -0.890 2.678", "C 0.890 0.890 2.678", "C -0.890 2.678 -0.890", "C -2.678 0.890 -0.890", "C 0.890 2.678 0.890", "C -2.678 -0.890 0.890", "C 2.678 -0.890 -0.890", "C 0.890 -2.678 -0.890", "C 0.890 -0.890 -2.678", "C 2.678 0.890 0.890", "C -0.890 -2.678 0.890", "C -0.890 0.890 -2.678", "C 0.000 0.000 3.564", "C 0.000 3.564 0.000", "C -3.564 0.000 0.000", "C 3.564 0.000 0.000", "C 0.000 -3.564 0.000", "C 0.000 0.000 -3.564", "C -2.686 2.686 0.887", "C -2.686 0.887 2.686", "C -0.887 2.686 2.686", "C 2.686 -2.686 0.887", "C 2.686 0.887 -2.686", "C -0.887 -2.686 -2.686", "C 0.887 -2.686 2.686", "C 2.686 -0.887 2.686", "C 0.887 2.686 -2.686", "C -2.686 -0.887 -2.686", "C 2.686 2.686 -0.887", "C -2.686 -2.686 -0.887"]}, "lattice_strain": {"method": "r²SCAN in VASP 6.6.1 (our patched build): the doped cell's stress, less the undoped cell's and corrected for the plane waves' cutoff and the forces left on its atoms, over the host's stiffness. This is the strain that would free the cell, to first order, averaged over the dopant's orientations. It includes the free carriers' own effect. The bands below are at the undoped lattice, and the gap's further change is the undoped host's under this strain, in r²SCAN.", "known_error": "Against measured lattices, for 17 dopants in Si, Ge, diamond, GaAs, GaSb and two oxides, the median error in the strain over the dopants' density was 0.25 Å³, or 9%, with every sign right, which passed our check. In those oxides, Nb's in SrTiO₃ was 1% too large, and Sn's in In₂O₃ 37% too small. It has no layered host.", "mean_linear_strain_percent": 0.422, "linear_strain_over_the_dopants'_density_ang3": 3.04, "gap's_further_change_eV": -0.029}, "bands": {"method": "Each method is a self-consistent run in VASP 6.6.1 (our patched build) on the structure above, with a Gaussian smearing of 0.08 eV and no spin–orbit coupling. Our own script unfolds its orbitals by projecting them on the host's Bloch states. A doped cell's band edge is where most of the weight of the host's edge state has gone, so the dopant's own states may lie in the gap beyond it. Where the dopant splits degenerate states, an edge or valley is the mean of those that fold onto one k-point of the cell. Changes are from the same cell with no dopant, and an edge's own shift is against the mean potential at the cores of the host's atoms beyond the dopant's neighbours. A share on an atom is that of the weight within all the atoms' spheres. Carriers count as free where over half of their orbital (or 35%, if that gives a whole number of them) lies on the host's few states nearest the edge, or nearly all on its nearest dozen, and the edge itself holds some. Two filled orbitals that share one such state evenly count as one. The plane waves reach 430 eV, with the PAW files C_GW and Si_GW. The array folds host states near the conduction edge onto each other, and the dopant's self-consistent potential mixes them. The scattering potential is the root-mean-square matrix element between those that first become nearly level, about 0.00 eV from the edge and 0.88 Å⁻¹ apart, times the cell's volume. Where a second band is nearly level at the same wavevector, the mean includes the element with it too, which may be zero by symmetry. In the Born approximation the rate of scattering between them goes as its square. It isn't a mobility, and says nothing of scattering between other states. It's left out where the dopant mixes them strongly with further levels.", "known_error": "For 11 isovalent dopants in tetrahedral hosts and In₂O₃, HSE06's change of gap, with the lattice free, always had the measured sign, and a median error of 0.02 eV, or 18% (15 to 34% in the meta-GGAs). It missed our check on the differences between one host's dopants. In our tests on F in ZnO and Al in Si, a cutoff of 620 eV with finer grids moved the meta-GGAs' change of gap, Fermi level and mass by at most 1%. For Al in 54 atoms of Si, a finer k-mesh moved HSE06's by 3%, 1% and under 1%. The array's shape matters. For 147 dopants in two shapes of cell, scaled to one concentration, r²SCAN's change of gap differed by a median of 0.012 eV (28% of it), and for one in ten by over 0.04 eV, or more than its own size.", "HSE06, a screened hybrid": {"k_mesh": "2×2×2, through Γ", "spin": "It was run without spin.", "outcome": "It gives no free carriers.", "undoped_gap_eV": 5.295, "gap_change_eV": -0.102, "conduction_edge": {"shift_eV": -0.031, "weight_kept_percent": 98, "on_the_dopant_percent": 2.6, "split_between": [{"shift_eV": -0.069, "weight_percent": 49}, {"shift_eV": 0.008, "weight_percent": 49}]}, "valence_edge": {"shift_eV": 0.071, "weight_kept_percent": 96, "on_the_dopant_percent": 2.1}, "gap_between_the_cell's_filled_and_empty_bands_at_the_k_points_run_eV": 5.153, "conduction_band_at_the_level_that_one_electron_for_each_dopant_would_reach": {"slope_over_the_undoped_band's": 0.99, "at_each_pair_of_k_points": [1.0, 0.99], "with_only_the_seven_nearest_put_down_to_the_array": 0.99, "with_the_array's_own_slowing": 1.0, "weight_kept_percent": 81, "on_the_dopant_percent": 2.8, "mostly_in_its_shell": "p", "on_the_replaced_atom_when_undoped_percent": 0.8}, "scattering_potential_for_electrons_eV_ang3": 28.0}, "r²SCAN, a meta-GGA": {"k_mesh": "6×6×6, through Γ", "spin": "It was run without spin.", "outcome": "It gives no free carriers.", "undoped_gap_eV": 4.33, "gap_change_eV": -0.094, "conduction_edge": {"shift_eV": -0.022, "weight_kept_percent": 98, "on_the_dopant_percent": 2.4, "split_between": [{"shift_eV": -0.05, "weight_percent": 56}, {"shift_eV": 0.014, "weight_percent": 43}]}, "valence_edge": {"shift_eV": 0.072, "weight_kept_percent": 96, "on_the_dopant_percent": 2.1}, "gap_between_the_cell's_filled_and_empty_bands_at_the_k_points_run_eV": 4.206, "conduction_band_at_the_level_that_one_electron_for_each_dopant_would_reach": {"slope_over_the_undoped_band's": 1.0, "at_each_pair_of_k_points": [1.01, 1.0], "with_only_the_seven_nearest_put_down_to_the_array": 1.0, "with_the_array's_own_slowing": 0.99, "weight_kept_percent": 94, "on_the_dopant_percent": 1.8, "mostly_in_its_shell": "p", "on_the_replaced_atom_when_undoped_percent": 0.8}, "scattering_potential_for_electrons_eV_ang3": 23.0}, "TASK, a meta-GGA made for band gaps": {"k_mesh": "6×6×6, through Γ", "spin": "It was run without spin.", "outcome": "It gives no free carriers.", "undoped_gap_eV": 4.302, "gap_change_eV": -0.085, "conduction_edge": {"shift_eV": -0.015, "weight_kept_percent": 98, "on_the_dopant_percent": 2.2, "split_between": [{"shift_eV": -0.038, "weight_percent": 61}, {"shift_eV": 0.024, "weight_percent": 37}]}, "valence_edge": {"shift_eV": 0.071, "weight_kept_percent": 96, "on_the_dopant_percent": 1.9}, "gap_between_the_cell's_filled_and_empty_bands_at_the_k_points_run_eV": 4.19, "conduction_band_at_the_level_that_one_electron_for_each_dopant_would_reach": {"slope_over_the_undoped_band's": 1.0, "at_each_pair_of_k_points": [1.01, 1.0], "with_only_the_seven_nearest_put_down_to_the_array": 1.0, "with_the_array's_own_slowing": 0.98, "weight_kept_percent": 95, "on_the_dopant_percent": 1.5, "mostly_in_its_shell": "p", "on_the_replaced_atom_when_undoped_percent": 0.8}, "scattering_potential_for_electrons_eV_ang3": 22.0}, "LAK, a meta-GGA made for gaps and bonding": {"k_mesh": "6×6×6, through Γ", "spin": "It was run without spin.", "outcome": "It gives no free carriers.", "undoped_gap_eV": 4.749, "gap_change_eV": -0.102, "conduction_edge": {"shift_eV": -0.025, "weight_kept_percent": 98, "on_the_dopant_percent": 2.6, "split_between": [{"shift_eV": -0.05, "weight_percent": 62}, {"shift_eV": 0.018, "weight_percent": 37}]}, "valence_edge": {"shift_eV": 0.077, "weight_kept_percent": 96, "on_the_dopant_percent": 2.2}, "gap_between_the_cell's_filled_and_empty_bands_at_the_k_points_run_eV": 4.621, "conduction_band_at_the_level_that_one_electron_for_each_dopant_would_reach": {"slope_over_the_undoped_band's": 1.0, "at_each_pair_of_k_points": [1.01, 1.0], "with_only_the_seven_nearest_put_down_to_the_array": 1.0, "with_the_array's_own_slowing": 0.98, "weight_kept_percent": 95, "on_the_dopant_percent": 1.7, "mostly_in_its_shell": "p", "on_the_replaced_atom_when_undoped_percent": 0.8}, "scattering_potential_for_electrons_eV_ang3": 24.0}, "agreement": "The methods agree on the number of free carriers. At the undoped lattice the gap narrows in HSE06, r²SCAN, TASK and LAK."}, "run_times": ["PBEsol relaxation of a doped cell in VASP, 6 runs (64 atoms): 80 to 201 s each on 8 vCPUs (AMD EPYC, Intel Xeon).", "r²SCAN relaxation of a doped cell in VASP (64 atoms): 245 s on 8 vCPUs (AMD EPYC).", "r²SCAN relaxation of a doped cell in VASP (64 atoms): 519 s on 32 vCPUs (AMD EPYC).", "r²SCAN relaxation of a doped cell in VASP (128 atoms): 1,029 s on 16 vCPUs (AMD EPYC).", "r²SCAN stress of the doped cell in VASP (128 atoms): 540 s on 32 vCPUs (AMD EPYC).", "r²SCAN stress of the undoped cell in VASP (128 atoms): 1,058 s on 32 vCPUs (Intel Xeon).", "r²SCAN bands of the doped cell in VASP (128 atoms): 529 s on 32 vCPUs (AMD EPYC).", "r²SCAN bands of the undoped cell in VASP (128 atoms): 765 s on 32 vCPUs (AMD EPYC).", "TASK bands of the doped cell in VASP (128 atoms): 2,229 s on 32 vCPUs (AMD EPYC).", "TASK bands of the undoped cell in VASP (128 atoms): 752 s on 32 vCPUs (AMD EPYC).", "LAK bands of the doped cell in VASP (128 atoms): 648 s on 32 vCPUs (Intel Xeon).", "LAK bands of the undoped cell in VASP (128 atoms): 535 s on 32 vCPUs (AMD EPYC).", "HSE06 bands of the doped cell in VASP (128 atoms): 2,454 s on 32 vCPUs (AMD EPYC).", "HSE06 bands of the undoped cell in VASP (128 atoms): 3,435 s on 32 vCPUs (AMD EPYC)."]}